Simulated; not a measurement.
{"material": "amorphous In₁₄Ag₉As₅Se₇₂", "nominal_atomic_percent": {"Ag": 9.0, "As": 5.0, "In": 14.0, "Se": 72.0}, "how_its_cells_were_made": "The learned potential PET-MAD-S 1.6 cooled 6 melts of about 100 atoms (starting temperature 900 to 1100 K) at 7.1 to 8.3 K/ps, under 1 GPa and with its pressure corrected to DFT's, to 45% of their starting temperature, and then to 300 K in a few ps. VASP, in r²SCAN+rVV10 without spin, then relaxed each glass's atoms and volume at 0 K. The melts were cooled under a load, which was chosen to bring six trial glasses near their measured densities. So fast a quench leaves more disorder than a real glass has, and the composition may really crystallise or unmix.", "cells": 6, "density": {"method": "The volume that VASP's r²SCAN+rVV10 gave after the learned potential's quench.", "known_error": "It was about 4% under the measured density in 32 chalcogenide glasses and films.", "g_per_cm3": 5.26}, "thermal_conductivity": {"method": "Calculated by the harmonic theory of Allen and Feldman, in r²SCAN+rVV10 without spin, by our plane-wave PAW DFT code. That relaxed each cell's atoms again at its volume, to 0.003 eV/Å, and found its force constants by perturbation theory, at 420 eV and Γ. They were interpolated to 4×4×4 wavevectors. The long-ranged forces of the Born charges are left out in every cell, where the filled and empty levels at that k-point, which may be a defect's, lie within 0.5 eV, and the levels there are smeared by 0.05 eV. A mode's diffusivity sums its couplings to the others by the heat flux, and we gave that sum's delta function a Gaussian's standard deviation of 0.35 to 0.37 meV, which is four spacings of the lower half of the modes. The modes have Bose–Einstein statistics, and the structure is frozen at every temperature. Anharmonicity, the long free paths of sound waves, any electrons' heat and a film's interfaces are left out.", "known_error": "It usually reads low, and it failed its check on changes. For about 35 chalcogenide glasses and films at room temperature, it gave a median of about 0.75 of the measured value, and 0.6 to 1.15 for eight in ten. Most bulk selenides read about 0.7, as did Ge₂Sb₂Te₅, the best-measured film, while one laboratory's films and two Te-rich glasses mostly read high. It followed the changes among bulk Ge–Ga–Se glasses, but among like tellurides it did worse than assuming none. Other temperatures are unchecked, and many such glasses soften or crystallise below 600 K.", "numerical_tests": "In tests on about ten chalcogenide cells, another k-point moved the value at 300 K by up to 4%, and the recommended 500 eV by about 1% at most. Leaving out the Born charges' forces lowered it by 2 to 6%. VASP's force constants, with our own sum, gave 7% more in one cell. Twice the atoms moved GeSe₂'s by −1 ± 3%.", "cautions": ["Some of these results are doubtful; see the notes after them."], "at_300_k_w_per_m_k": 0.167, "its_standard_error_over_the_cells": 0.003, "by_cell_at_300_k_w_per_m_k": {"1": 0.171, "2": 0.168, "3": 0.156, "4": 0.163, "5": 0.176, "6": 0.168}, "thermal_diffusivity_at_300_k_mm2_per_s": 0.114, "by_temperature_w_per_m_k": {"100 K": 0.154, "150 K": 0.161, "200 K": 0.165, "250 K": 0.166, "300 K": 0.167, "400 K": 0.168, "500 K": 0.168, "600 K": 0.168}, "notes_on_the_results": {"cautions": ["In cell 6, some interpolated modes away from Γ are imaginary, and are left out."]}}, "minimum_thermal_conductivity": {"method": "Cahill and Pohl's formula, for comparison, with the speeds of sound from Voigt's averages of VASP's r²SCAN+rVV10 elastic constants. For those a learned potential proposed how the ions follow a strain.", "known_error": "It reads high. For about 35 chalcogenides, the value at 300 K was a median 1.3 times the measured one, and 1.1 to 2.1 for eight in ten. Such cells' Young's moduli average about 14% under the measured ones, so the speeds are probably a little low.", "longitudinal_and_transverse_speeds_km_per_s": [2.55, 1.32], "at_300_k_w_per_m_k": 0.31, "at_high_temperature_w_per_m_k": 0.32}, "thermodynamics": {"method": "Our harmonic sums over the same r²SCAN+rVV10 modes of our DFT code, at constant volume.", "known_error": "They weren't checked against measurements. They leave out anharmonicity, expansion, the glass transition and the configurational entropy.", "heat_capacity_j_per_g_k": {"100 K": 0.217, "150 K": 0.25, "200 K": 0.265, "250 K": 0.273, "300 K": 0.278, "400 K": 0.282, "500 K": 0.285, "600 K": 0.286}, "vibrational_entropy_at_300_k_j_per_k_and_mole_of_atoms": 43.9, "zero_point_energy_mev_per_atom": 23.1}, "vibrations": {"method": "Our sums over the same harmonic r²SCAN+rVV10 modes and Allen–Feldman diffusivities of our DFT code, with the cells pooled. A participation ratio is 1 where all atoms share a mode's energy equally.", "known_error": "They weren't checked against measurements. In four cells of various glasses, VASP's wavenumbers agreed within about 5 cm⁻¹ (root mean square). So small a cell describes the lowest band poorly, and overstates a localised mode's participation ratio.", "columns": ["per cent of the modes", "their mean diffusivity in mm²/s", "per cent of the conductivity at 300 K", "their mean participation ratio at Γ"], "by_wavenumber_per_cm": {"0 to 20": [2.2, 0.484, 9.9, 0.3], "20 to 40": [9.6, 0.266, 23.1, 0.42], "40 to 60": [12.9, 0.203, 23.8, 0.46], "60 to 80": [11.9, 0.157, 16.8, 0.46], "80 to 100": [9.8, 0.115, 10.1, 0.4], "100 to 120": [7.8, 0.08, 5.6, 0.3], "120 to 140": [7.1, 0.058, 3.7, 0.24], "140 to 160": [6.0, 0.037, 1.9, 0.17], "160 to 180": [6.6, 0.033, 1.9, 0.17], "180 to 200": [6.1, 0.026, 1.3, 0.14], "200 to 220": [5.3, 0.018, 0.8, 0.11], "220 to 240": [5.3, 0.013, 0.6, 0.09], "240 to 260": [5.7, 0.009, 0.4, 0.07], "260 to 280": [3.2, 0.006, 0.2, 0.04], "280 to 300": [0.5, 0.001, 0.0, 0.03], "300 to 320": [0.1, 0.0, 0.0, 0.02]}}, "run_times": ["r²SCAN+rVV10 relaxation, perturbation theory and Allen–Feldman sums in our DFT code, 6 runs (100 atoms): 3,064 to 3,718 s each on 16 vCPUs (AMD EPYC)."]}